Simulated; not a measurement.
{"formula": "CsB9H14", "space_group": "P-1", "property": "Bader charges", "method": {"name": "r²SCAN, with Bader's analysis of the density", "program": "our DFT code", "known_error": "In our tests on over 100 crystals, our DFT code's and VASP's mean charges of an element differed by 0.01 e in the median, and by about 0.3 e at most, in perchlorates, where our DFT code's match a calculation with all the electrons."}, "notes": ["Sites are numbered by element in the order of the structure's list, and are given only where an element's atoms differ by 0.05 e or more.", "A Bader charge is not an oxidation state: in a salt it's usually smaller, and in an alloy it also counts how the atoms share the space.", "Our own script averages the atoms' charges, and gives any maximum of the density on a bond between two like atoms of a non-metal or metalloid to those atoms.", "The remaining notes are on the crystal's structure and ground state.", "The gap in r²SCAN is typically 20 to 30% too narrow, by our tests."], "structure": {"cell": {"a": 5.712, "b": 8.793, "c": 9.81, "alpha": 87.49, "beta": 83.44, "gamma": 81.67}, "sites": [["Cs", "2i", 0.0881, 0.2812, 0.2849], ["B", "2i", 0.1123, 0.1408, 0.7716], ["B", "2i", 0.139, 0.3151, 0.8522], ["B", "2i", 0.177, 0.3044, 0.6692], ["B", "2i", 0.2567, 0.1296, 0.9186], ["B", "2i", 0.2837, 0.1141, 0.6152], ["B", "2i", 0.3504, 0.9953, 0.7702], ["B", "2i", 0.3822, 0.3849, 0.7528], ["B", "2i", 0.4063, 0.296, 0.9178], ["B", "2i", 0.466, 0.2753, 0.5812], ["H", "2i", 0.0308, 0.6054, 0.0945], ["H", "2i", 0.0344, 0.3855, 0.6085], ["H", "2i", 0.079, 0.9007, 0.2208], ["H", "2i", 0.18, 0.0815, 0.0273], ["H", "2i", 0.1987, 0.0683, 0.5218], ["H", "2i", 0.2951, 0.8683, 0.7857], ["H", "2i", 0.3378, 0.7326, 0.3824], ["H", "2i", 0.4171, 0.5154, 0.7405], ["H", "2i", 0.4299, 0.6882, 0.183], ["H", "2i", 0.4506, 0.3592, 0.0142], ["H", "2i", 0.4403, 0.0029, 0.2319], ["H", "2i", 0.4612, 0.3362, 0.4698], ["H", "2i", 0.482, 0.1474, 0.9281], ["H", "2i", 0.4918, 0.8812, 0.4193]], "relaxed_in": "r²SCAN", "starting_structure": "a calculated one from the Materials Project"}, "values": {"mean_charges_e": {"Cs": 0.9, "B": 0.87, "H": -0.62}, "charges_of_unlike_sites_e": {"B1": 0.56, "B2": 0.57, "B3": 0.43, "B4": 0.88, "B5": 0.86, "B6": 1.09, "B7": 0.92, "B8": 1.18, "B9": 1.3, "H1": -0.63, "H2": -0.64, "H3": -0.61, "H4": -0.63, "H5": -0.64, "H6": -0.66, "H7": -0.53, "H8": -0.63, "H9": -0.64, "H10": -0.61, "H11": -0.62, "H12": -0.62, "H13": -0.64, "H14": -0.61}, "mean_basin_volumes_Å3": {"Cs": 39.4, "B": 5.9, "H": 10.5}}, "ground_state": {"method": "r²SCAN", "program": "our DFT code", "energy_above_hull_meV_per_atom": 71, "magnetic_order": "none"}, "run_times": {"this_property": ["Our DFT code, r²SCAN single point with Bader charges (48 atoms, 84 k-points): 33 s on 16 vCPUs (AMD EPYC)."]}}